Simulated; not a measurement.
{"formula": "CaCN2", "space_group": "Pnma", "property": "spin–orbit splittings at the band edges", "method": {"name": "r²SCAN with spin–orbit coupling", "program": "dft", "known_error": "In our tests on 11 semiconductors with no atom heavier than tellurium, r²SCAN's split-off energies were typically 5% under the measured ones (in Carrier and Wei, arXiv:cond-mat/0403409), while its gaps are usually too narrow, and its spin splittings have had only one test against measurement (Sakano et al., arXiv:1205.3005)."}, "notes": ["The bands, and so the gap, were made self-consistent with spin–orbit coupling, with no atom moved.", "The crystal has an inversion, which with time reversal keeps every level twofold, so no band's spins are split.", "Coordinates of k are in the reciprocal axes of the conventional cell.", "The remaining notes are on the crystal's structure and ground state.", "The gap in r²SCAN is typically 20 to 30% too narrow, by our tests."], "values": {"r²SCAN_gap_without_the_coupling_eV": 4.57, "r²SCAN_gap_with_the_coupling_eV": 4.57, "valence_top_at": "zone-boundary point k = (0, 0, 0.5)", "conduction_bottom_at": "Γ", "valence_spin_splitting_meV": 0, "valence_spin_splitting_coefficient_α_eV_Å": 0, "conduction_spin_splitting_meV": 0, "conduction_spin_splitting_coefficient_α_eV_Å": 0}, "structure": {"cell": {"a": 11.816, "b": 3.678, "c": 5.167}, "sites": [["Ca", "4c", 0.1303, 0.25, 0.0939], ["C", "4c", 0.3782, 0.25, 0.0964], ["N", "4c", 0.3236, 0.25, 0.8936], ["N", "4c", 0.4288, 0.25, 0.3036]], "relaxed_in": "r²SCAN", "starting_structure": "a calculated one from the Alexandria database"}, "ground_state": {"method": "r²SCAN", "program": "dft", "energy_above_hull_meV_per_atom": 9, "magnetic_order": "none"}, "notes_on_the_results": {"notes": ["Without the coupling, neither edge is a threefold level that lies clear of the other bands, so no split-off energy is given.", "The remaining notes are on the crystal's structure and ground state.", "The crystal lies 9 meV per atom above another structure of this formula, a measured one (COD 1539973) in space group R-3m."]}, "run_times": {"this_property": ["r²SCAN+SOC single point with band energies (16 atoms, 36 k-points, with a search for the band edges over many further k-points): 13 s on 16 vCPUs (AMD EPYC)."]}}